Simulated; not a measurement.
{"formula": "Re2Co21B6", "space_group": "Fm-3m", "property": "relaxed structure and formation energy", "method": {"name": "r²SCAN", "program": "dft", "known_error": "On magnetic metals in our tests, it missed measured formation enthalpies by 0.08 eV per atom and volumes by 2% on average. Its competing phases and elements may have used any of our builds. Put on one zero, their energies agreed within 0.13 meV per atom in nine of ten, but about one magnetic run in fifty ended in another state."}, "notes": ["A learned potential took the relaxation's first steps, and DFT finished it. No distortion of lower symmetry was looked for, except any that an order of spins or orbitals brings, so the crystal may be unstable against one.", "The values with spin–orbit coupling rest on a further run, with no atom moved and the spins started along c. All the others leave it out.", "The hull is built from a list of measured and predicted phases of these elements, in the same method. Most of those were relaxed by a learned potential and then loosely by DFT, which in a few left the potential's cell as it was.", "In our tests the cohesive energies of 22 transition metals missed by 0.4 eV per atom on average, and a compound carries its elements' errors in proportion.", "The states at the Fermi level are averaged over about 0.1 eV.", "A label such as Co1 counts that element's sites, in the structure's order.", "The formation energy is relative to hcp Re, ferromagnetic fcc Co (lower in r²SCAN than its usual form) and α-rhombohedral B.", "Our list of phases has no other structure of this formula, so none was compared.", "r²SCAN puts the magnetic metals Cr, Fe and Co too low in energy beside many of their compounds, so one that has been made can seem unstable, most of all where that element is among its competing phases. In our tests, the formation energies of CoSb, Co₂P, Zr₂Co, HfCo₂, FeGe, FeSi and Cr₃Si lay about 0.1 to 0.2 eV per atom above measured ones, but those of Pt's alloys with Cr or Fe (CrPt₃, FePt, FePt₃ and Fe₃Pt) lay about as far below.", "r²SCAN can give a metal moments that are too large, or that the real one lacks, and can choose the wrong order."], "structure": {"cell": {"a": 10.379}, "sites": [["Re", "8c", 0.25, 0.25, 0.25], ["Co", "4a", 0, 0, 0], ["Co", "32f", 0.3815, 0.3815, 0.3815], ["Co", "48h", 0, 0.1711, 0.1711], ["B", "24e", 0.2755, 0, 0]], "relaxed_in": "r²SCAN", "before_relaxation": {"source": "a measured one from the Crystallography Open Database", "space_group": "Fm-3m", "cell": {"a": 10.513}, "sites": [["Re", "8c", 0.25, 0.25, 0.25], ["Co", "4a", 0, 0, 0], ["Co", "32f", 0.385, 0.385, 0.385], ["Co", "48h", 0, 0.165, 0.165], ["B", "24e", 0.275, 0, 0]]}}, "values": {"formation_energy_eV_per_atom": -0.101, "energy_above_hull_meV_per_atom": 34, "cohesive_energy_eV_per_atom": 5.32, "band_gap_eV": 0.0, "states_at_fermi_level_per_eV_per_atom": 0.95, "unenhanced_sommerfeld_coefficient_mJ_per_K2_per_mol_of_atoms": 2.25, "density_g_per_cm3": 9.95, "volume_Å3_per_atom": 9.64, "magnetic_order": "ferromagnetic", "kind_of_order_is_decided_in_this_method": true, "net_moment_μB_per_formula_unit": 23.64, "formation_energy_with_spin_orbit_eV_per_atom": -0.098, "band_gap_with_spin_orbit_eV": 0.0, "states_at_fermi_level_with_spin_orbit_per_eV_per_atom": 0.94, "dimensions_of_bonding": 3, "is_polar": false, "nearest_neighbours_Å": {"Co–B": 2.06, "Co–Co": 2.32, "Re–Co": 2.36}, "neighbours": {"Re": "16 Co (4 at 2.36 and 12 at 2.84 Å)", "Co1": "12 Co at 2.51 Å", "Co2": "3 B at 2.06 Å, 1 Re at 2.36 Å and 9 Co (3 at 2.46 and 6 at 2.56 Å)", "Co3": "2 B at 2.08 Å (153° apart), 10 Co (1 at 2.32, 5 at 2.51 and 4 at 2.56 Å) and 2 Re at 2.84 Å", "B": "8 Co (4 at 2.06 and 4 at 2.08 Å) [BCo₈ square antiprism]"}, "lowest_mixture_of_other_formulas": [{"formula": "Co", "share_of_atoms": 0.655}, {"formula": "ReB2", "space_group": "P6_3/mmc", "share_of_atoms": 0.207, "formation_energy_eV_per_atom": -0.459, "structure_is_from": "the Materials Project"}, {"formula": "CoB", "space_group": "Pnma", "share_of_atoms": 0.138, "formation_energy_eV_per_atom": -0.287, "structure_is_from": "the Materials Project"}], "energy_above_that_mixture_meV_per_atom": 34}, "measured": ["Measured at an unlisted temperature: a = 10.513 Å (Izvestiya Akademii Nauk SSSR, Neorganicheskie Materialy 2, 652, 1966; COD 1511584). The relaxed volume is 3.8% smaller. In the measured cell, the relaxed fractional coordinates put every atom within 0.10 Å of its measured place. One Co atom's 12 nearest Co in the measured crystal lie at a mean of 2.45 Å, and in the relaxed one the same atoms lie at a mean of 2.51 Å. Either the calculation or the measurement may be at fault, since published coordinates are often much less sure than the cell.", "Measured: volume 10.02 Å³/atom (diffraction)."], "notes_on_the_results": {"notes": ["The relaxed crystal is itself among the listed phases, one from the Materials Project, and the Materials Project or the COD lists a sample in its space group."]}, "run_times": {"relaxation_and_ground_state": ["r²SCAN single point, 2 runs (29 atoms, spin-polarised): 47 s (4×4×4 k-mesh) and 2.7 min (7×7×7 k-mesh) on 4 vCPUs.", "r²SCAN relaxation (29 atoms, 5×5×5 k-mesh, spin-polarised, 8 steps): 2.3 min on 4 vCPUs (Intel Xeon Platinum 8259CL).", "r²SCAN single point, 7 runs (29 atoms, light settings): from 21 s (5×5×5 k-mesh) to 74 s (5×5×5 k-mesh, spin-polarised) on 4 vCPUs, summing to 4.6 min.", "r²SCAN single point, 5 runs (29 atoms, spin-polarised): from 16 s to 88 s (both of those: 5×5×5 k-mesh, light settings) on 16 vCPUs (AMD EPYC), summing to 3.3 min.", "r²SCAN single point (58 atoms, 64 k-points, spin-polarised, light settings): 8.9 min on 16 vCPUs (AMD EPYC).", "r²SCAN relaxation, 2 runs (29 atoms, 5×5×5 k-mesh, spin-polarised): 22 s (6 steps) and 36 s (7 steps) on 16 vCPUs (AMD EPYC).", "r²SCAN single point with band energies (29 atoms, 7×7×7 k-mesh, bands at 47 k-points, spin-polarised): 4 s on one H100 GPU.", "r²SCAN single point with density of states (29 atoms, 4×4×4 k-mesh, 8×8×8 k-mesh for the density of states, spin-polarised): 40 s on 16 vCPUs (Intel Xeon).", "r²SCAN+SOC single point with density of states (29 atoms, 4×4×4 k-mesh, 8×8×8 k-mesh for the density of states): 11 min on 16 vCPUs (AMD EPYC).", "Together these used 7.4 vCPU-hours and 4 s of an H100."]}}